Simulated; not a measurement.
{"formula": "Mg5Al(OH)13·4H2O", "space_group": "P1", "property": "relaxed structure and formation energy", "method": {"name": "r²SCAN+rVV10", "program": "dft", "known_error": "On layered crystals in our tests, it missed measured formation enthalpies by 0.08 eV per atom and volumes by 1.9% on average. Its competing phases and elements may have used any of our builds. Put on one zero, their energies agreed within 0.13 meV per atom in nine of ten, but about one magnetic run in fifty ended in another state."}, "notes": ["A learned potential took the relaxation's first steps, and DFT finished it. No distortion of lower symmetry was looked for, except any that an order of spins or orbitals brings, so the crystal may be unstable against one.", "The hull is built from a list of measured and predicted phases of these elements, in the same method. Most of those were relaxed by a learned potential and then loosely by DFT, which in a few left the potential's cell as it was.", "The formation energy leaves out zero-point energy, which matters with so much hydrogen.", "A label such as Mg1 counts that element's sites, in the structure's order.", "The formation energy is relative to hcp Mg, fcc Al, O₂ molecules and H₂ molecules.", "The gap in r²SCAN+rVV10 is typically 20 to 30% too narrow, by our tests."], "structure": {"cell": {"a": 3.05, "b": 7.621, "c": 16.033, "alpha": 91.52, "beta": 90.14, "gamma": 100.63}, "sites": [["Mg", "1a", 0, 0, 0], ["Mg", "1a", 0.0122, 0.0109, 0.6684], ["Mg", "1a", 0.4958, 0.979, 0.5], ["Mg", "1a", 0.5078, 0.0105, 0.8367], ["Mg", "1a", 0.9915, 0.9742, 0.3324], ["Al", "1a", 0.4912, 0.9839, 0.1657], ["O", "1a", 0.0578, 0.1119, 0.218], ["O", "1a", 0.0633, 0.1258, 0.5516], ["O", "1a", 0.1021, 0.5173, 0.7815], ["O", "1a", 0.071, 0.1492, 0.8962], ["O", "1a", 0.4552, 0.4773, 0.2465], ["O", "1a", 0.4324, 0.8496, 0.2632], ["O", "1a", 0.4398, 0.8627, 0.6135], ["O", "1a", 0.4377, 0.8663, 0.9464], ["O", "1a", 0.5108, 0.459, 0.6267], ["O", "1a", 0.5314, 0.5014, 0.9396], ["O", "1a", 0.5532, 0.1235, 0.0718], ["O", "1a", 0.5561, 0.1136, 0.3855], ["O", "1a", 0.5936, 0.169, 0.7208], ["O", "1a", 0.7184, 0.4986, 0.0966], ["O", "1a", 0.9282, 0.8588, 0.1167], ["O", "1a", 0.9278, 0.8356, 0.4393], ["O", "1a", 0.9468, 0.8805, 0.7777], ["H", "1a", 0.148, 0.2529, 0.5488], ["H", "1a", 0.1485, 0.2409, 0.2248], ["H", "1a", 0.1999, 0.2731, 0.9067], ["H", "1a", 0.2872, 0.5174, 0.732], ["H", "1a", 0.3141, 0.5253, 0.8272], ["H", "1a", 0.4137, 0.7211, 0.2568], ["H", "1a", 0.4237, 0.7396, 0.6261], ["H", "1a", 0.439, 0.74, 0.9417], ["H", "1a", 0.5291, 0.3428, 0.6526], ["H", "1a", 0.5651, 0.4864, 0.1852], ["H", "1a", 0.5904, 0.5006, 0.0022], ["H", "1a", 0.5954, 0.2531, 0.0803], ["H", "1a", 0.6071, 0.2409, 0.3911], ["H", "1a", 0.7291, 0.4715, 0.276], ["H", "1a", 0.7479, 0.273, 0.7518], ["H", "1a", 0.8181, 0.5081, 0.614], ["H", "1a", 0.82, 0.4943, 0.9164], ["H", "1a", 0.853, 0.7268, 0.1093], ["H", "1a", 0.8668, 0.7084, 0.4431], ["H", "1a", 0.9489, 0.7542, 0.778], ["H", "1a", 1.0291, 0.4871, 0.0957]], "relaxed_in": "r²SCAN+rVV10", "before_relaxation": {"source": "a calculated one from the Alexandria database", "space_group": "P1", "cell": {"a": 3.106, "b": 7.801, "c": 16.328, "alpha": 92.5, "beta": 90.13, "gamma": 100.22}, "sites": [["Mg", "1a", 0, 0, 0], ["Mg", "1a", 0.0068, 0.0068, 0.6678], ["Mg", "1a", 0.4918, 0.9754, 0.4996], ["Mg", "1a", 0.5101, 0.0106, 0.8372], ["Mg", "1a", 0.9896, 0.9752, 0.3322], ["Al", "1a", 0.4876, 0.9845, 0.166], ["O", "1a", 0.0546, 0.1109, 0.2189], ["O", "1a", 0.0556, 0.1179, 0.5519], ["O", "1a", 0.0701, 0.5196, 0.7812], ["O", "1a", 0.0709, 0.1472, 0.8978], ["O", "1a", 0.417, 0.478, 0.2417], ["O", "1a", 0.4337, 0.8527, 0.2617], ["O", "1a", 0.4404, 0.8614, 0.6122], ["O", "1a", 0.4428, 0.8696, 0.9458], ["O", "1a", 0.4657, 0.4453, 0.6303], ["O", "1a", 0.4853, 0.5041, 0.9394], ["O", "1a", 0.5468, 0.1214, 0.0736], ["O", "1a", 0.5502, 0.11, 0.3865], ["O", "1a", 0.589, 0.1671, 0.7201], ["O", "1a", 0.6685, 0.5018, 0.0937], ["O", "1a", 0.9241, 0.8611, 0.116], ["O", "1a", 0.928, 0.8359, 0.437], ["O", "1a", 0.954, 0.8843, 0.777], ["H", "1a", 0.1385, 0.2438, 0.5526], ["H", "1a", 0.1401, 0.2389, 0.225], ["H", "1a", 0.1822, 0.2713, 0.9082], ["H", "1a", 0.2578, 0.5136, 0.7328], ["H", "1a", 0.271, 0.5247, 0.828], ["H", "1a", 0.4057, 0.7253, 0.2543], ["H", "1a", 0.406, 0.7387, 0.6229], ["H", "1a", 0.4319, 0.7436, 0.9413], ["H", "1a", 0.4933, 0.3324, 0.657], ["H", "1a", 0.5211, 0.4879, 0.1802], ["H", "1a", 0.5429, 0.5028, 0.0021], ["H", "1a", 0.5736, 0.249, 0.0817], ["H", "1a", 0.6034, 0.2354, 0.3941], ["H", "1a", 0.6913, 0.4724, 0.2701], ["H", "1a", 0.739, 0.2704, 0.7514], ["H", "1a", 0.7681, 0.4928, 0.6165], ["H", "1a", 0.7729, 0.4977, 0.9167], ["H", "1a", 0.8411, 0.7312, 0.1083], ["H", "1a", 0.8711, 0.7101, 0.4375], ["H", "1a", 0.946, 0.7587, 0.777], ["H", "1a", 0.9745, 0.487, 0.0926]]}}, "values": {"formation_energy_eV_per_atom": -1.658, "energy_above_hull_meV_per_atom": 24, "cohesive_energy_eV_per_atom": 4.16, "band_gap_eV": 3.74, "gap_is_direct": true, "least_direct_gap_eV": 3.74, "density_g_per_cm3": 2.0, "volume_Å3_per_atom": 8.32, "magnetic_order": "none", "dimensions_of_bonding": 2, "is_polar": true, "nearest_neighbours_Å": {"O–H": 0.96, "Al–O": 1.86, "Mg–O": 2.0}, "neighbours": {"Mg1, Mg2, Mg3, Mg4 and Mg5": "6 O at 2.00 to 2.23 Å [MgO₆ octahedron, uneven bonds, angles 75 to 103°]", "Al": "6 O at 1.86 to 1.99 Å [AlO₆ octahedron, angles 78 to 103°]", "O1 and O15": "1 H at 0.97 to 0.99 Å, 2 Al at 1.93 to 1.99 Å and 1 Mg at 2.13 to 2.17 Å", "O2, O4, O7, O8, O12, O13, O16 and O17": "1 H at 0.96 to 0.97 Å and 3 Mg at 2.00 to 2.23 Å", "O3, O5, O9 and O10": "2 H at 0.97 to 1.04 Å (101 to 104° apart)", "O6 and O11": "1 H at 0.97 to 0.98 Å, 1 Al at 1.86 to 1.88 Å and 2 Mg at 2.09 to 2.12 Å", "O14": "1 H at 0.97 Å", "H1, H7, H15, H16, H17 and H21": "1 O at 0.96 to 0.97 Å, facing 1 O at 2.02 to 2.22 Å (O–H···O 136 to 172°)", "H2, H3, H4, H5, H6, H8, H9, H12 and H20": "1 O at 0.96 to 1.00 Å, facing 1 O at 1.78 to 1.95 Å (O–H···O 158 to 176°)", "H10": "1 O at 1.04 Å, facing 1 O at 1.50 Å (O–H···O 179°)", "H11 and H18": "1 O at 0.99 to 1.02 Å, facing 1 O at 1.56 to 1.72 Å (O–H···O 176 to 180°)", "H13": "1 O at 0.96 Å, facing 1 O at 3.06 Å (O–H···O 122°, beyond van der Waals contact)", "H14": "1 O at 0.97 Å, facing 1 O at 2.26 Å (O–H···O 138°)", "H19": "1 O at 0.96 Å"}, "shortest_distances_of_other_pairs_Å": {"Mg–Mg": 3.03, "Al–Al": 3.05, "Mg–Al": 3.06}, "lowest_mixture_of_other_formulas": [{"formula": "Mg(OH)2", "space_group": "P-3m1", "share_of_atoms": 0.568, "formation_energy_eV_per_atom": -1.908, "structure_is_from": "the Materials Project"}, {"formula": "H2O", "space_group": "R-3", "share_of_atoms": 0.273, "formation_energy_eV_per_atom": -1.067, "structure_is_from": "the Materials Project"}, {"formula": "Al(OH)3", "space_group": "P2_12_12_1", "share_of_atoms": 0.159, "formation_energy_eV_per_atom": -1.926, "structure_is_from": "the Materials Project"}], "energy_above_that_mixture_meV_per_atom": 24}, "notes_on_the_results": {"notes": ["Through their 6 O, Mg1 and Mg5 each share edges with 4 Mg and 2 Al. Through their 6 O, Mg2 to Mg4 each share edges with 6 Mg. Through its 6 O, Al shares edges with 4 Mg and 2 Al.", "The strongest bonds, judged by their lengths, form layers and separate H₂O and OH groups, and the shortest contact between those is O–H at 1.50 Å. Between atoms other than H it is O–O at 2.54 Å.", "The Al(OH)₃ in the mixture lies 12 meV per atom below a measured form, which is in space group P2_1/c (COD 1200016).", "No moments survive from a start with parallel spins.", "The band gap is direct, at Γ. The valence bands are as high at the zone-boundary point k = (0, 0.5, 0), to within 0.01 eV. Here k is in the reciprocal axes of the conventional cell."]}, "run_times": {"relaxation_and_ground_state": ["The learned potential PET-MAD, first guess at the structure, which DFT may not use (44 atoms): 23 s on 4 vCPUs (Intel Xeon).", "r²SCAN+rVV10 single point (44 atoms, 28 k-points, spin-polarised): 22 s on 16 vCPUs (Intel Xeon).", "r²SCAN+rVV10 relaxation, 2 runs (44 atoms): 29 s (28 k-points, 8 steps) and 72 s (120 k-points, 2 steps) on 16 vCPUs (Intel Xeon).", "r²SCAN+rVV10 single point with band energies, 2 runs (44 atoms, 28 k-points): 17 s (bands at 29 k-points) and 39 s (bands at 99 k-points) on 16 vCPUs (Intel Xeon).", "Together these used 49 vCPU-minutes."]}}